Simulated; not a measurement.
{"formula": "Ag4Au4Bi", "space_group": "I4/mmm", "property": "relaxed structure and formation energy", "method": {"name": "r²SCAN", "program": "our DFT code", "known_error": "On alloys and other crystals with few anions or none in our tests, it missed measured formation enthalpies by 0.05 eV per atom and volumes by 1.5% on average. Its competing phases and elements may have used any of our builds. Put on one zero, their energies agreed within 0.13 meV per atom in nine of ten, but about one magnetic run in fifty ended in another state."}, "notes": ["A learned potential took the relaxation's first steps, and DFT finished it. No distortion of lower symmetry was looked for, except any that an order of spins or orbitals brings, so the crystal may be unstable against one.", "The values with spin–orbit coupling rest on a further run, with no atom moved. All the others leave it out. In our tests on six compounds, our DFT code and VASP differed by 0.01 eV per atom on average in the coupling's effect on the formation energy.", "The hull is built from a list of measured and predicted phases of these elements, in the same method. Most of those were relaxed by a learned potential and then loosely by DFT, which in a few left the potential's cell as it was.", "In our tests the cohesive energies of 22 transition metals missed by 0.4 eV per atom on average, and a compound carries its elements' errors in proportion.", "Without spin–orbit coupling, which lowers free atoms of Tl, Pb, Bi and Po, the cohesive energy is too high.", "The states at the Fermi level are averaged over about 0.1 eV.", "The formation energy is relative to fcc Ag, fcc Au and rhombohedral Bi.", "Our list of phases has no other structure of this formula, so none was compared."], "values": {"formation_energy_eV_per_atom": 0.008, "energy_above_hull_meV_per_atom": 78, "cohesive_energy_eV_per_atom": 3.04, "band_gap_eV": 0.0, "states_at_fermi_level_per_eV_per_atom": 0.31, "unenhanced_sommerfeld_coefficient_mJ_per_K2_per_mol_of_atoms": 0.72, "density_g_per_cm3": 14.06, "volume_Å3_per_atom": 18.74, "magnetic_order": "none", "formation_energy_with_spin_orbit_eV_per_atom": 0.028, "band_gap_with_spin_orbit_eV": 0.0, "states_at_fermi_level_with_spin_orbit_per_eV_per_atom": 0.31, "dimensions_of_bonding": 3, "is_polar": false, "nearest_neighbours_Å": {"Au–Au": 2.85, "Ag–Ag": 2.87, "Au–Bi": 3.0}, "neighbours": {"Ag": "4 Ag (2 at 2.87 and 2 at 3.08 Å), 6 Au (2 at 2.89 and 4 at 3.02 Å) and 2 Bi at 3.06 Å [cuboctahedron]", "Au": "5 Au (1 at 2.85 and 4 at 2.95 Å), 6 Ag (2 at 2.89 and 4 at 3.02 Å) and 1 Bi at 3.00 Å [cuboctahedron]", "Bi": "4 Au at 3.00 Å and 8 Ag at 3.06 Å [cuboctahedron]"}, "lowest_mixture_of_other_formulas": [{"formula": "AgAu", "space_group": "P4/mmm", "share_of_atoms": 0.889, "formation_energy_eV_per_atom": -0.079, "structure_is_by_analogy": true}, {"formula": "Bi", "share_of_atoms": 0.111}], "energy_above_that_mixture_meV_per_atom": 78}, "structure": {"cell": {"a": 8.852, "c": 4.305}, "sites": [["Ag", "8h", 0.3259, 0.3259, 0], ["Au", "8i", 0.3388, 0, 0], ["Bi", "2a", 0, 0, 0]], "relaxed_in": "r²SCAN", "before_relaxation": {"source": "a calculated one from the Alexandria database", "space_group": "I4/mmm", "cell": {"a": 8.986, "c": 4.304}, "sites": [["Ag", "8h", 0.3264, 0.3264, 0], ["Au", "8i", 0.3381, 0, 0], ["Bi", "2a", 0, 0, 0]]}}, "notes_on_the_results": {"notes": ["No lower state came from starting with parallel spins."]}, "run_times": {"relaxation_and_ground_state": ["The learned potential PET-MAD, first guess at the structure, which DFT may not use (9 atoms): 11 s on 4 vCPUs (AMD EPYC).", "Our DFT code, r²SCAN single point, 5 runs (9 atoms): from 11 s (180 k-points, light settings) to 35 s (648 k-points) on 4 vCPUs (Intel Xeon), summing to 97 s.", "Our DFT code, r²SCAN relaxation, 2 runs (9 atoms, 5 steps): 14 s (320 k-points) and 14 s (648 k-points) on 16 vCPUs.", "Our DFT code, r²SCAN single point with band energies (9 atoms, 320 k-points, bands at 140 k-points): 14 s on 16 vCPUs (Intel Xeon).", "Our DFT code, r²SCAN single point with density of states (9 atoms, 192 k-points, 1,536-point k-mesh for the density of states): 11 s on 16 vCPUs (Intel Xeon).", "Our DFT code, r²SCAN+SOC single point with density of states (9 atoms, 192 k-points, 1,536-point k-mesh for the density of states): 35 s on 16 vCPUs (Intel Xeon).", "Together these used 31 vCPU-minutes."]}}